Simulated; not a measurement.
{"formula": "EuIrGe3", "space_group": "I4mm", "property": "Bader charges", "method": {"name": "r²SCAN, with Bader's analysis of the density", "program": "our DFT code", "known_error": "In our tests on over 100 crystals, our DFT code's and VASP's mean charges of an element differed by 0.01 e in the median, and by about 0.3 e at most, in perchlorates, where our DFT code's match a calculation with all the electrons."}, "notes": ["Sites are numbered by element in the order of the structure's list, and are given only where an element's atoms differ by 0.05 e or more.", "A Bader charge is not an oxidation state: in a salt it's usually smaller, and in an alloy it also counts how the atoms share the space.", "Our own script averages the atoms' charges, and gives any maximum of the density on a bond between two like atoms of a non-metal or metalloid to those atoms.", "Electrons between the atoms, as in an electride, count as an atom's unless the density has a maximum there.", "The values leave out spin–orbit coupling.", "The remaining notes are on the crystal's structure and ground state.", "r²SCAN puts Eu's filled 4f levels too high, which narrows the gap of a compound of divalent Eu or closes it, and its volume can be 5% too small.", "r²SCAN can choose the wrong magnetic order in a metal."], "structure": {"cell": {"a": 4.426, "c": 10.055}, "sites": [["Eu", "2a", 0, 0, 0], ["Ir", "2a", 0, 0, 0.346], ["Ge", "2a", 0, 0, 0.5831], ["Ge", "4b", 0, 0.5, 0.2414]], "relaxed_in": "r²SCAN", "starting_structure": "a calculated one from the Materials Project"}, "values": {"mean_charges_e": {"Eu": 1.41, "Ir": -1.22, "Ge": -0.06}, "charges_of_unlike_sites_e": {"Ge1": -0.27, "Ge2": 0.04}, "mean_basin_volumes_Å3": {"Eu": 19.2, "Ir": 23.6, "Ge": 18.6}}, "ground_state": {"method": "r²SCAN", "program": "our DFT code", "energy_above_hull_meV_per_atom": 0, "magnetic_order": "antiferromagnetic"}, "notes_on_the_results": {"notes": ["The remaining notes are on the crystal's structure and ground state.", "Spin–orbit coupling takes the ground state's density of states at the Fermi level from 0.46 to 0.58 per eV per atom."]}, "run_times": {"this_property": ["Our DFT code, r²SCAN single point with Bader charges (10 atoms, 512 k-points, spin-polarised): 74 s on 16 vCPUs (AMD EPYC)."]}}